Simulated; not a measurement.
{"material": "amorphous Ta₆₁Al₁₉Nb₁₂Si₈ oxide", "family": "optical oxide films and glasses", "design": {"base": "Ta", "second": "Si", "second_percent": 8, "third": "Nb", "third_percent": 12, "fourth": "Al", "fourth_percent": 19}, "nominal_atomic_percent": {"Al": 5.81, "Nb": 3.67, "O": 69.42, "Si": 2.45, "Ta": 18.65}, "method": "One cell of this glass, which learned potentials quenched from the melt and DFT then relaxed. One cell's values scatter about the glass's. Springs kept the hot anions from pairing. So fast a quench leaves more disorder than a real glass has, and the composition may really crystallise or unmix. VASP then calculated the cells in r²SCAN+rVV10 at one k-point, without spin. A cell counts as relaxed if no force is over 0.15 eV/Å. A learned potential proposes how the ions follow a strain or a field, and directions in which it slides are pinned. That can leave one cell's modulus a fifth too high. The moduli are Voigt's averages, an upper bound. Neighbours are counted within 1.32 times the cation's usual distance to its three nearest anions, and their means are over the cations. The mean bond length averages each kind of bond's median. The formation energy is from the elements' crystals and molecules, whose runs had their own cutoff and k-meshes, with no correction. The electrons' responses are plain r²SCAN's. The spectrum is of independent electrons on a finer mesh, with the empty bands raised by HSE06's shift. Tauc's line is fitted where α is 30,000 to 200,000 per cm, and no gap is given where it ends well below the cells' lowest transitions. The index is at 633 nm, from ε∞ in a finite field, with that spectrum's dispersion.", "check_against_measurements": {"summary": "Against measurements on dense films and bulk glasses of oxides and oxynitrides, this method's mean error, and its root-mean-square error in a change, were: density 1% low and 5% (45 cases); Young's modulus 18% low and 21% (29 cases); index 1% high and 3% (34 cases); dielectric constant κ 3% low and 37% (76 cases); Tauc gap 13% low and 23% (31 cases, and 1 with no value). Over amorphous materials of all sorts, they were 1% high and 2% for 50 bond lengths, and 1% high and 13% for 53 coordination numbers. No formation energy or thermal conductivity was compared.", "properties": {"density": {"bar": "met", "least_change_taken_as_resolved": "12%"}, "Young's modulus": {"bar": "missed, with an error in a change of 21% (23% among films), against a bar of 11% and 64% for predicting no change", "least_change_taken_as_resolved": "26%"}, "refractive index": {"bar": "missed, with an error in a change of 4.1% among films, against a bar of 3.5% and 19% for predicting no change", "least_change_taken_as_resolved": "7%"}, "dielectric constant κ": {"bar": "missed, with an error in a change of 37% (45% among films), against a bar of 15% and 90% for predicting no change", "least_change_taken_as_resolved": "57%"}, "Tauc gap": {"bar": "missed, with an error in a change of 23%, against a bar of 9% and 39% for predicting no change", "least_change_taken_as_resolved": "26%"}, "mean bond length": {"bar": "missed, with an error in a change of 2.7% among films, against a bar of 2% and 22% for predicting no change", "least_change_taken_as_resolved": "4%"}, "mean coordination number": {"bar": "missed, with an error in a change of 13% (15% among films), against a bar of 10% and 69% for predicting no change", "least_change_taken_as_resolved": "17%"}}}, "atoms_in_the_cell": {"Al": 6, "Nb": 4, "O": 68, "Si": 2, "Ta": 18}, "density_g_per_cm3": 5.354, "youngs_modulus_gpa": 62.764, "mean_coordination": 5.0, "mean_bond_length_angstrom": 1.889, "formation_energy_ev_per_atom": -3.003, "static_dielectric_constant": 12.644, "refractive_index": 1.879, "tauc_gap_ev": 4.819, "bulk_modulus_gpa": 43.102, "shear_modulus_gpa": 24.96, "electronic_dielectric_constant": 3.405, "hse06_gap_between_levels_at_gamma_ev": 4.927, "failures": [], "structure_from_the_learned_potential": {"cubic_cell_side_angstrom": 11.568, "positions_angstrom": {"Al": [[7.249, 10.031, 11.305], [1.372, 8.513, 6.146], [4.224, 10.043, 3.973], [1.941, 9.048, 0.492], [1.951, 5.489, 5.41], [3.655, 0.605, 5.437]], "Nb": [[9.193, 5.396, 6.887], [4.369, 6.644, 3.637], [0.235, 6.621, 8.015], [9.192, 5.286, 3.2]], "O": [[7.098, 2.995, 4.567], [2.854, 11.21, 4.119], [10.329, 0.968, 1.123], [7.707, 5.265, 10.275], [4.457, 6.885, 8.583], [7.147, 2.342, 9.292], [0.554, 0.782, 3.416], [4.06, 10.0, 9.235], [9.735, 7.233, 7.244], [5.899, 2.026, 2.328], [0.866, 9.455, 4.803], [4.862, 10.85, 5.429], [9.665, 0.932, 8.809], [2.767, 3.315, 8.067], [4.226, 1.133, 0.341], [2.598, 6.07, 3.8], [7.467, 11.376, 1.115], [7.149, 9.024, 4.967], [1.915, 6.13, 8.44], [9.692, 9.005, 5.331], [3.329, 5.037, 10.227], [8.613, 9.506, 2.909], [4.429, 6.982, 1.918], [4.419, 8.355, 4.334], [0.998, 6.811, 5.983], [8.325, 10.384, 7.245], [2.71, 0.891, 6.797], [2.951, 7.826, 11.304], [5.896, 9.018, 7.245], [2.981, 8.807, 6.71], [10.803, 5.579, 2.652], [9.202, 4.843, 5.153], [0.28, 8.75, 0.088], [3.403, 5.351, 6.364], [7.835, 5.529, 1.773], [5.53, 5.878, 0.032], [10.424, 1.947, 5.358], [1.258, 4.149, 4.532], [9.167, 9.825, 0.159], [2.86, 1.049, 9.376], [0.622, 1.852, 7.949], [0.606, 3.107, 1.968], [2.342, 10.609, 11.352], [5.037, 10.706, 2.594], [10.894, 11.015, 6.849], [8.937, 3.828, 8.008], [5.37, 4.266, 8.418], [11.098, 10.189, 2.31], [11.111, 6.946, 9.718], [8.527, 1.508, 6.734], [11.074, 5.024, 7.435], [6.933, 8.286, 11.538], [5.432, 5.075, 3.96], [3.524, 3.44, 2.856], [4.475, 2.077, 4.969], [2.196, 9.446, 2.202], [9.429, 3.177, 3.165], [7.349, 0.23, 4.86], [8.636, 7.046, 3.857], [9.312, 0.62, 3.35], [9.243, 7.058, 0.049], [5.456, 10.661, 11.382], [0.289, 8.669, 7.531], [7.393, 5.646, 7.446], [9.763, 9.186, 9.149], [7.508, 10.98, 9.861], [2.336, 5.378, 1.25], [6.226, 0.278, 7.476]], "Si": [[2.256, 1.787, 8.037], [8.539, 8.6, 4.257]], "Ta": [[8.51, 1.727, 4.8], [10.817, 1.908, 2.624], [7.744, 0.684, 8.576], [9.949, 9.294, 7.224], [6.671, 10.502, 6.14], [5.345, 3.131, 3.767], [10.58, 1.231, 7.182], [3.726, 11.401, 10.533], [3.614, 5.011, 8.247], [7.227, 4.232, 8.805], [1.879, 4.254, 2.747], [4.296, 8.618, 7.995], [5.628, 0.35, 1.385], [7.359, 6.458, 0.185], [3.627, 6.144, 0.095], [9.387, 10.822, 1.812], [10.291, 8.336, 10.782], [1.127, 10.497, 3.339]]}}, "structure_relaxed_by_dft": {"cubic_cell_side_angstrom": 11.524, "positions_angstrom": {"Al": [[7.222, 10.026, 11.26], [1.408, 8.458, 6.185], [4.279, 9.972, 3.957], [1.948, 8.965, 0.434], [1.93, 5.455, 5.449], [3.618, 0.561, 5.363]], "Nb": [[9.139, 5.414, 6.825], [4.235, 6.609, 3.662], [0.23, 6.554, 8.017], [9.292, 5.231, 3.204]], "O": [[6.93, 3.016, 4.483], [2.865, 11.056, 4.087], [10.407, 0.887, 1.265], [7.658, 5.294, 10.285], [4.487, 6.828, 8.604], [7.192, 2.36, 9.292], [0.615, 0.643, 3.482], [4.013, 9.931, 9.238], [9.72, 7.235, 7.158], [5.806, 2.115, 2.205], [0.901, 9.288, 4.788], [4.856, 10.79, 5.432], [9.704, 0.965, 8.66], [2.798, 3.292, 7.99], [4.14, 1.122, 0.351], [2.421, 6.139, 3.835], [7.446, 11.341, 1.1], [7.189, 8.977, 4.986], [1.902, 6.041, 8.476], [9.722, 9.049, 5.293], [3.415, 4.938, 10.217], [8.56, 9.424, 2.866], [4.25, 6.972, 1.936], [4.461, 8.301, 4.349], [0.976, 6.77, 6.043], [8.369, 10.46, 7.18], [2.708, 0.85, 6.746], [2.956, 7.767, 11.158], [5.943, 9.023, 7.299], [3.026, 8.722, 6.715], [11.009, 5.418, 2.762], [9.108, 4.72, 5.117], [0.288, 8.7, 0.025], [3.42, 5.389, 6.348], [7.912, 5.518, 1.834], [5.511, 5.832, 0.203], [10.398, 1.876, 5.083], [1.236, 4.099, 4.608], [9.13, 9.808, 0.123], [2.749, 1.037, 9.318], [0.615, 1.94, 7.774], [0.542, 3.029, 2.055], [2.297, 10.562, 11.326], [5.07, 10.683, 2.593], [10.952, 10.994, 6.767], [8.912, 3.874, 7.991], [5.39, 4.21, 8.296], [11.043, 10.047, 2.33], [10.974, 6.874, 9.676], [8.541, 1.646, 6.624], [11.008, 4.982, 7.383], [6.898, 8.275, 11.494], [5.366, 5.108, 3.934], [3.381, 3.637, 2.819], [4.343, 2.04, 4.803], [2.207, 9.273, 2.148], [9.346, 3.188, 3.111], [7.234, 0.283, 4.841], [8.799, 7.003, 3.907], [9.144, 0.602, 3.306], [9.219, 7.055, 0.137], [5.437, 10.675, 11.297], [0.326, 8.648, 7.571], [7.381, 5.694, 7.445], [9.664, 9.13, 9.084], [7.523, 10.985, 9.82], [2.165, 5.442, 1.211], [6.245, 0.336, 7.445]], "Si": [[2.238, 1.782, 7.95], [8.576, 8.567, 4.244]], "Ta": [[8.352, 1.792, 4.708], [10.806, 1.817, 2.845], [7.776, 0.713, 8.528], [9.978, 9.29, 7.187], [6.672, 10.467, 6.136], [5.168, 3.178, 3.64], [10.569, 1.256, 7.004], [3.656, 11.38, 10.484], [3.642, 4.983, 8.233], [7.217, 4.25, 8.801], [1.633, 4.379, 2.764], [4.329, 8.565, 8.012], [5.602, 0.38, 1.359], [7.326, 6.45, 0.259], [3.58, 6.098, 0.134], [9.364, 10.781, 1.798], [10.219, 8.308, 10.737], [1.148, 10.311, 3.31]]}}, "run_times": ["melt and quench on the learned potential PET-MAD-S 1.6 (with VASP's single points, to correct its pressure), 6 runs (98 to 101 atoms): 5,911 to 6,876 s each on 4 vCPUs (Intel Xeon).", "r²SCAN+rVV10 relaxation in VASP, 6 runs (98 to 101 atoms): 405 to 1,958 s each on 16 vCPUs (AMD EPYC, Intel Xeon).", "r²SCAN response to a field in VASP, 4 runs (98 to 101 atoms): 1,965 to 2,345 s each on 16 vCPUs (AMD EPYC, Intel Xeon).", "r²SCAN+rVV10 force constants in VASP, 4 runs (98 to 101 atoms): 580 to 1,110 s each on 16 vCPUs (AMD EPYC, Intel Xeon).", "r²SCAN+rVV10 elastic constants in VASP, 6 runs (98 to 101 atoms): 863 to 1,711 s each on 16 vCPUs (AMD EPYC, Intel Xeon).", "HSE06 levels in VASP, 4 runs (98 to 101 atoms): 237 to 411 s each on 16 vCPUs (AMD EPYC).", "r²SCAN optical spectrum in VASP, 4 runs (98 to 101 atoms): 553 to 1,627 s each on 16 vCPUs (AMD EPYC, Intel Xeon)."]}